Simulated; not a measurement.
{"formula": "Ti3Nb", "space_group": "P6_3/mmc", "property": "Bader charges", "method": {"name": "r²SCAN, with Bader's analysis of the density", "program": "our DFT code", "known_error": "In our tests on over 100 crystals, our DFT code's and VASP's mean charges of an element differed by 0.01 e in the median, and by about 0.3 e at most, in perchlorates, where our DFT code's match a calculation with all the electrons."}, "notes": ["A Bader charge is not an oxidation state: in a salt it's usually smaller, and in an alloy it also counts how the atoms share the space.", "Our own script averages the atoms' charges, and gives any maximum of the density on a bond between two like atoms of a non-metal or metalloid to those atoms.", "Electrons between the atoms, as in an electride, count as an atom's unless the density has a maximum there."], "caution": "The crystal's structure or ground state is in some doubt; see the notes after the results.", "structure": {"cell": {"a": 5.835, "c": 4.76}, "sites": [["Ti", "6h", 0.8338, 0.6676, 0.25], ["Nb", "2c", "1/3", "2/3", 0.25]], "relaxed_in": "r²SCAN", "starting_structure": "a calculated one from the Open Quantum Materials Database"}, "values": {"mean_charges_e": {"Ti": 0.55, "Nb": -1.64}, "mean_basin_volumes_Å3": {"Ti": 14.3, "Nb": 27.2}}, "ground_state": {"method": "r²SCAN", "program": "our DFT code", "energy_above_hull_meV_per_atom": 94, "magnetic_order": "none"}, "notes_on_the_results": {"notes": ["The remaining notes are on the crystal's structure and ground state.", "Another structure of this formula, one from the Materials Project in space group Amm2, lies 26 meV per atom below the crystal."]}, "run_times": {"this_property": ["Our DFT code, r²SCAN single point with Bader charges (8 atoms, 891 k-points): 61 s on 4 vCPUs (Intel Xeon)."]}}